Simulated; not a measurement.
{"formula": "AgCo3Pd2Se8", "space_group": "R3m", "property": "relaxed structure and formation energy", "method": {"name": "r²SCAN", "program": "dft", "known_error": "On compounds other than oxides and halides in our tests, it missed measured formation enthalpies by 0.06 eV per atom and volumes by 1.6% on average. Its competing phases and elements may have used any of our builds. Put on one zero, their energies agreed within 0.13 meV per atom in nine of ten, but about one magnetic run in fifty ended in another state."}, "notes": ["A learned potential took the relaxation's first steps, and DFT finished it. No distortion of lower symmetry was looked for, except any that an order of spins or orbitals brings, so the crystal may be unstable against one.", "The hull is built from a list of measured and predicted phases of these elements, in the same method. Most of those were relaxed by a learned potential and then loosely by DFT, which in a few left the potential's cell as it was.", "In our tests the cohesive energies of 22 transition metals missed by 0.4 eV per atom on average, and a compound carries its elements' errors in proportion.", "The states at the Fermi level are averaged over about 0.1 eV.", "A label such as Pd1 counts that element's sites, in the structure's order.", "Our list of phases has no other structure of this formula, so none was compared."], "structure": {"cell": {"a": 7.116, "c": 18.461}, "sites": [["Ag", "3a", 0, 0, 0], ["Co", "9b", 0.1667, 0.8333, 0.4658], ["Pd", "3a", 0, 0, 0.2612], ["Pd", "3a", 0, 0, 0.6328], ["Se", "3a", 0, 0, 0.3971], ["Se", "3a", 0, 0, 0.8643], ["Se", "9b", 0.148, 0.852, 0.7272], ["Se", "9b", 0.1823, 0.8177, 0.2062]], "relaxed_in": "r²SCAN", "before_relaxation": {"source": "a calculated one from the Alexandria database", "space_group": "R3m", "cell": {"a": 7.171, "c": 18.589}, "sites": [["Ag", "3a", 0, 0, 0], ["Co", "9b", 0.1665, 0.8335, 0.4657], ["Pd", "3a", 0, 0, 0.261], ["Pd", "3a", 0, 0, 0.6325], ["Se", "3a", 0, 0, 0.3977], ["Se", "3a", 0, 0, 0.8633], ["Se", "9b", 0.1473, 0.8527, 0.7276], ["Se", "9b", 0.1831, 0.8169, 0.2054]]}}, "values": {"formation_energy_eV_per_atom": -0.32, "energy_above_hull_meV_per_atom": 14, "cohesive_energy_eV_per_atom": 3.57, "band_gap_eV": 0.0, "states_at_fermi_level_per_eV_per_atom": 0.46, "unenhanced_sommerfeld_coefficient_mJ_per_K2_per_mol_of_atoms": 1.08, "density_g_per_cm3": 6.95, "volume_Å3_per_atom": 19.27, "magnetic_order": "none", "dimensions_of_bonding": 3, "is_polar": true, "nearest_neighbours_Å": {"Co–Se": 2.36, "Pd–Se": 2.47, "Ag–Se": 2.5}, "neighbours": {"Ag": "4 Se (1 at 2.50 and 3 at 2.54 Å) [AgSe₄ tetrahedron, angles 102 to 116°]", "Co": "6 Se at 2.36 to 2.41 Å [CoSe₆ octahedron, angles 82 to 97°]", "Pd1": "4 Se (3 at 2.47 and 1 at 2.51 Å) [PdSe₄ tetrahedron, angles 104 to 114°]", "Pd2": "6 Se (3 at 2.52 and 3 at 2.53 Å) [PdSe₆ octahedron, angles 78 to 102°]", "Se1": "3 Co at 2.41 Å and 1 Pd at 2.51 Å", "Se2": "3 Co at 2.38 Å and 1 Ag at 2.50 Å", "Se3": "2 Co at 2.36 Å, 1 Pd at 2.52 Å and 1 Ag at 2.54 Å", "Se4": "2 Co at 2.39 Å and 2 Pd at 2.47 and 2.53 Å"}, "shortest_distances_of_other_pairs_Å": {"Co–Co": 3.56, "Co–Pd": 3.69}, "lowest_mixture_of_other_formulas": [{"formula": "CoSe2", "space_group": "Pnnm", "share_of_atoms": 0.482, "formation_energy_eV_per_atom": -0.335, "structure_is_from": "the Materials Project"}, {"formula": "Ag2Pd3Se4", "space_group": "P2_1/c", "share_of_atoms": 0.321, "formation_energy_eV_per_atom": -0.317, "structure_is_from": "our own calculations"}, {"formula": "Co3Se4", "space_group": "Fd-3m", "share_of_atoms": 0.125, "formation_energy_eV_per_atom": -0.339, "structure_is_from": "the Materials Project"}, {"formula": "PdSe", "space_group": "P4_2/m", "share_of_atoms": 0.071, "formation_energy_eV_per_atom": -0.389, "structure_is_from": "the Materials Project"}], "energy_above_that_mixture_meV_per_atom": 14}, "notes_on_the_results": {"notes": ["Through its 4 Se, Ag shares corners with 9 Co and 3 Pd. Through its 6 Se, Co shares edges with 4 Co and 2 Pd, and corners with 3 Ag and 3 Pd. Through its 4 Se, Pd1 shares corners with 9 Co and 3 Pd (Pd–Se–Pd 113°). Through its 6 Se, Pd2 shares edges with 6 Co, and corners with 3 Ag and 3 Pd (Pd–Se–Pd 113°).", "The formation energy is relative to fcc Ag, ferromagnetic fcc Co (lower in r²SCAN than its usual form), fcc Pd (ferromagnetic in r²SCAN, unlike the real metal; the moments lower that metal by about 10 meV per Pd atom) and trigonal Se.", "No lower state came from starting with parallel or opposed spins."]}, "run_times": {"relaxation_and_ground_state": ["The learned potential PET-OMat, first guess at the structure, which DFT may not use (14 atoms): 12 s on 4 vCPUs (AMD EPYC).", "r²SCAN single point, 3 runs (14 atoms): from 22 s (50 k-points, spin-polarised) to 47 s (7×7×7 k-mesh) on 4 vCPUs (AMD EPYC), summing to 94 s.", "r²SCAN single point, 13 runs (spin-polarised, light settings): from 17 s (14 atoms, 6×6×6 k-mesh) to 1.7 min (28 atoms, 100 k-points) on 16 vCPUs, summing to 11 min.", "r²SCAN relaxation (14 atoms, 162 k-points, 5 steps): 14 s on 16 vCPUs (AMD EPYC).", "r²SCAN single point with band energies (14 atoms, 6×6×6 k-mesh, bands at 101 k-points): 32 s on 16 vCPUs (Intel Xeon).", "Together these used 3.2 vCPU-hours."]}}